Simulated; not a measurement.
{"formula": "VB", "space_group": "Cmcm", "property": "electron–phonon coupling and superconductivity", "method": {"name": "Harmonic phonons and their coupling to the electrons by linear response in r²SCAN, without spin–orbit coupling, and then the isotropic Eliashberg equations, with an assumed μ* of 0.13, the conventional value (arXiv:cond-mat/9604124), which we take at the phonons' root mean square energy", "program": "dft", "known_error": "In our tests on 39 superconductors it gave 0.3 to 5.5 times the measured transition temperature, and typically 1.3 times, on 20 its λ was typically 1.5 times the value inferred from experiment, and a few metals that hardly superconduct, or don't, got transitions of up to 12 K."}, "notes": ["The mesh of phonons stands for a supercell 12 Å wide. The electrons' smearing of 0.4 eV, with which the phonons were calculated, can hide a weak charge-density wave. For the sums over the Fermi surface, the phonons and their coupling were interpolated onto a much denser mesh.", "A transition temperature of zero means that none was found down to 0.1 K."], "values": {"electron_phonon_coupling_lambda": 0.2, "lambda_by_the_element_that_moves": {"V": 0.15, "B": 0.05}, "three_lowest_branches_share_of_lambda_percent": 39, "most_strongly_coupled_share_of_the_zone_that_gives_half_of_lambda_percent": 32, "superconducting_temperature_K": 0.0, "superconducting_temperature_at_other_mu_star_K": {"0.10": 0, "0.16": 0}, "superconducting_temperature_anisotropic_K": 0.0, "sommerfeld_coefficient_with_phonon_enhancement_mJ_per_K2_per_mol_of_formula_units": 1.6, "states_of_both_spins_at_fermi_level_per_eV_per_atom": 0.29, "plasma_energy_eV": 4.2, "root_mean_square_fermi_speed_1e6_m_per_s": 0.45, "coupling_weighted_logarithmic_mean_phonon_energy_meV": 43, "coupling_weighted_root_mean_square_phonon_energy_meV": 50, "lambda_times_mean_square_phonon_energy_meV2": 500, "phonon_energy_below_which_half_of_lambda_lies_meV": 40, "highest_phonon_energy_meV": 100}, "structure": {"cell": {"a": 3.031, "b": 8.004, "c": 2.957}, "sites": [["V", "4c", 0, 0.1476, 0.25], ["B", "4c", 0, 0.4373, 0.25]], "relaxed_in": "r²SCAN", "starting_structure": "a measured one from the Crystallography Open Database"}, "ground_state": {"method": "r²SCAN", "program": "dft", "energy_above_hull_meV_per_atom": 0, "magnetic_order": "none"}, "notes_on_the_results": {"notes": ["With an eighth of the points on the mesh for the Fermi surface, λ comes out 6% lower. That is usually mostly the coarser mesh's own error, and no error bar. The full mesh's density of states is within 3% of the converged one. The phonons' own mesh wasn't refined. At q = (0, 0, 0.5), q = (0, 1, 0.5) and q = (0.5, 0.5, 0) in the reciprocal axes of the cell that is given, where a distortion would double the primitive cell, the phonons are merely interpolated, so an instability there could be missed."]}, "run_times": {"this_property": ["r²SCAN single point (4 atoms, 240 k-points): 3 s on 4 vCPUs (AMD EPYC).", "r²SCAN relaxation (4 atoms, 1,056 k-points, 3 steps): 8 s on 4 vCPUs (AMD EPYC).", "r²SCAN relaxation (4 atoms, 5,760 k-points, 4 steps): 9 s on 16 vCPUs (AMD EPYC).", "r²SCAN DFPT electron–phonon coupling with its ground state, Boltzmann resistivity and Eliashberg equations (4 atoms, 972 k-points, 36-point q-mesh, 18,432-point fine k- and q-mesh): 27 min on 16 vCPUs (AMD EPYC).", "Together these used 7.3 vCPU-hours."]}}